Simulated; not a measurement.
{"formula": "C13H13BrO4S", "space_group": "P-1", "property": "effective masses", "method": {"name": "r²SCAN+rVV10 without spin–orbit coupling or phonons, as the bare bands' conductivity masses, averaged over each edge's carriers at 300 K", "program": "The DFT code and BoltzTraP2 26.3.1"}, "notes": ["A carrier's mass is the harmonic mean over directions.", "The distance to the next band is the least at one k-point, among the states within 0.1 eV of the edge.", "A density-of-states mass gives the effective density of states at 300 K, and can lie under the conductivity mass where a band isn't parabolic.", "Coordinates of k are in the reciprocal axes of the conventional cell.", "The remaining notes are on the crystal's structure and ground state.", "In a crystal of molecules, the gap in r²SCAN+rVV10 was typically 35 to 45% narrower than by G₀W₀ in our tests."], "values": {"electron_mass_mₑ": 5.6, "electron_masses_by_direction_mₑ": {"at 14° from [10−1]": 3.1, "at 20° from [101]": 7.7, "at 9° from the normal to the ac plane": 11}, "electron_density_of_states_mass_mₑ": 4.6, "effective_density_of_conduction_states_at_300_K_per_cm3": 2.5e+20, "conduction_bottom_at": "zone-boundary point k = (0, 0, 0.5)", "distance_to_the_next_conduction_band_eV": 0.09, "hole_mass_mₑ": 3.9, "hole_masses_by_direction_mₑ": {"at 21° from [10−1]": 1.8, "at 12° from [101]": 5.7, "at 3° from the normal to the ac plane": 27}, "hole_density_of_states_mass_mₑ": 4.2, "effective_density_of_valence_states_at_300_K_per_cm3": 2.2e+20, "valence_top_at": "zone-boundary point k = (0.5, 0.5, 0)", "distance_to_the_next_valence_band_eV": 0.18}, "structure": {"cell": {"a": 8.364, "b": 9.436, "c": 9.757, "alpha": 69.28, "beta": 78.01, "gamma": 65.7}, "sites": [["C", "2i", 0.0112, 0.258, 0.0127], ["C", "2i", 0.0193, 0.8741, 0.3021], ["C", "2i", 0.0324, 0.2266, 0.5703], ["C", "2i", 0.0369, 0.723, 0.565], ["C", "2i", 0.1483, 0.9263, 0.314], ["C", "2i", 0.1643, 0.7762, 0.5768], ["C", "2i", 0.2158, 0.8771, 0.4501], ["C", "2i", 0.2378, 0.0294, 0.2157], ["C", "2i", 0.3488, 0.0359, 0.2957], ["C", "2i", 0.3822, 0.3061, 0.2062], ["C", "2i", 0.4089, 0.5543, 0.1818], ["C", "2i", 0.4643, 0.3929, 0.7787], ["C", "2i", 0.471, 0.1228, 0.2592], ["H", "2i", -0.0102, 0.6446, 0.6605], ["H", "2i", 0.0011, 0.6574, 0.93], ["H", "2i", 0.0077, 0.6772, 0.1034], ["H", "2i", 0.0393, 0.0877, 0.8003], ["H", "2i", 0.08, 0.8057, 0.9409], ["H", "2i", 0.22, 0.7411, 0.6799], ["H", "2i", 0.2792, 0.5939, 0.2394], ["H", "2i", 0.3343, 0.437, 0.8344], ["H", "2i", 0.3923, 0.5993, 0.064], ["H", "2i", 0.4522, 0.4382, 0.6602], ["H", "2i", 0.4309, 0.9111, 0.8302], ["H", "2i", 0.4558, 0.9129, 0.6462], ["H", "2i", 0.512, 0.2601, 0.8135], ["O", "2i", 0.2445, 0.3805, 0.1479], ["O", "2i", 0.2315, 0.9768, 0.9734], ["O", "2i", 0.3363, 0.9449, 0.439], ["O", "2i", 0.4805, 0.3768, 0.227], ["S", "2i", 0.2327, 0.11, 0.0241], ["Br", "2i", 0.2099, 0.3003, 0.5791]], "relaxed_in": "r²SCAN+rVV10", "starting_structure": "a measured one from the Crystallography Open Database"}, "ground_state": {"method": "r²SCAN+rVV10", "program": "dft", "energy_above_hull_meV_per_atom": 239, "magnetic_order": "none"}, "notes_on_the_results": {"on_the_method": {"known_error": "We have no test on crystals of molecules or on bands as narrow as its electrons' and holes', whose masses depend strongly on the functional, and whose real carriers often hop as small polarons."}}, "run_times": {"this_property": ["r²SCAN+rVV10 single point with band energies, 5 runs (64 atoms, 18 k-points): from 25 s (bands at 51 k-points) to 82 s (bands at 320 k-points) on 16 vCPUs (Intel Xeon), summing to 4.7 min.", "BoltzTraP2, band interpolation and Boltzmann transport (64 atoms, 6 bands, 411 irreducible k-points): 4 s on 4 vCPUs (Intel Xeon).", "Together these used 75 vCPU-minutes."]}}